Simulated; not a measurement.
{"molecule": "SnH3F", "what": "The cross section and rate for the ionisation of fluorotrihydridotin by electrons, with its polarisability, in the gas", "formula": "H3FSn", "about": "Each species is calculated as one molecule in vacuum, in its lowest form found. Molecules are chosen to fill series, and some have never been made.", "series": ["The ions of MH3F, in the gas", "The ions of SnFX3, in the gas", "The ions of SnH3X, in the gas", "The ions of SnHₙF, in the gas", "The ions of SnH₄₋ₙFₙ, in the gas"], "method": {"structure": "The lowest form found of the neutral, a singlet, from starts that the learned potential OrbMol-v2 proposed. It was relaxed in ωB97X-D3(BJ), in PySCF.", "cross_section": "The binary-encounter-Bethe (BEB) model of Kim and Rudd (Phys. Rev. A 50, 3954), a formula with no fitted constant, on the binding and kinetic energies of Hartree–Fock orbitals from PySCF 2.15.1. Those are in def2-TZVP. The level with the largest share (89%) of the orbital that ωB97X-D3(BJ)'s ion lacks is moved to ωB97M-V's vertical ionisation energy, as is any that lies above that, and the others keep Hartree–Fock's energies, which are often too deep. The rates depend strongly on those levels, so they're rougher than the peak. It's the total over all the ions that a collision gives, but leaves out excitation followed by autoionisation. Orbitals of like energies are listed together. Atoms beyond Ne have that basis uncontracted, and SBKJC core potentials, after Huo and Kim (Chem. Phys. Lett. 319, 576). Ionisation from those cores is left out.", "on_G₀W₀'s_levels": "The same sum, on ωB97X-D3(BJ)'s orbitals in that basis, with their binding energies from PySCF's G₀W₀ (density-fitted, by analytic continuation), and with no level moved. Each estimates a band of the photoelectron spectrum, without spin–orbit coupling, though beyond about 20 eV a real band often breaks up into satellites. Levels that DFT puts deeper than 40 eV only keep DFT's energies, and are marked so. A level's make-up is Löwdin's, in the free atoms' orbitals.", "dipole_and_polarisability": "ωB97M-V without its VV10 term, in PySCF, with all electrons in x2c-TZVPPall and diffuse functions. The polarisability is the electronic part alone, from the dipole in small static fields."}, "checks_against_measurements": ["On 13 measured peak cross sections of main-group molecules (etchants, CO2 and halides of Si, Ga, Ge and Sn), BEB on Hartree–Fock's levels is off by a mean of 1.54 Å² (20.6%), and it misses the limits that were set beforehand (20% in values, 50% in their differences, and 85% of those with the right sign). Its mean signed error is -9.8%, and its largest is 3.71 Å². Its differences between related molecules are 38% off, and 10 of the 11 that are clearly not zero have the right sign. On those 13, BEB on G₀W₀'s levels is off by 22.7%, and misses the limits too. On 7 more (alcohols, oxides of nitrogen and C2H2), which are too few to judge, the two are off by 12.5% and 20.6%, or 16.1% and 19.5% with a rough value for SiMe4.", "The rates, and the cross sections away from the peak, aren't checked.", "On 240 measured photoelectron bands up to 20 eV, of 50 small closed-shell molecules with no metal (matched in order), G₀W₀ is off by a mean of 0.24 eV (1.6%) and at most 1.0 eV, which passes the limit of 3% that was set beforehand. On 58 measured first bands of closed shells, many with heavy atoms, G₀W₀ is off by a mean of 0.15 eV (1.3%) and at most 0.5 eV, which passes the limit of 3% that was set beforehand. Radicals' aren't checked.", "On 16 measured polarisabilities (of hydrides, halides, three metallocenes and OsO4), ωB97M-V is off by a mean of 0.31 Å³ (3.6%), which passes the limit of 6% that was set beforehand, as do its trends. It had no case like this one, so this counts as unchecked."], "vertical_ionisation_energy_eV": {"ωB97M-V": 11.96, "PBE0-D3(BJ)": 11.7, "r²SCAN-D4": 11.49, "B2GP-PLYP-D3(BJ)": 11.92, "CCSD(T)": 12.04}, "Hartree–Fock_orbitals_[binding_eV,kinetic_eV,electrons]": [[12.8, 17.3, 4, "moved to the ionisation energy"], [15.6, 55.5, 2], [16.2, 76.9, 4], [19.3, 28.9, 2], [40.7, 104.1, 2], [713.6, 1013.4, 2]], "BEB_cross_section_Å²": {"12 eV": 0.00923, "15 eV": 0.706, "20 eV": 2.02, "30 eV": 3.96, "50 eV": 5.4, "70 eV": 5.69, "100 eV": 5.53, "200 eV": 4.41, "500 eV": 2.62, "1000 eV": 1.59}, "its_peak": {"eV": 73, "Å²": 5.69}, "BEB_rate_coefficient_for_Maxwellian_electrons_m³_per_s": {"kT = 2 eV": {"value": 9.1e-17, "with_the_methods'_highest_and_lowest_ionisation_energies": [8.6e-17, 1.2e-16]}, "kT = 3 eV": {"value": 9.2e-16, "with_the_methods'_highest_and_lowest_ionisation_energies": [8.9e-16, 1.1e-15]}, "kT = 5 eV": {"value": 6.9e-15, "with_the_methods'_highest_and_lowest_ionisation_energies": [6.8e-15, 7.9e-15]}, "kT = 10 eV": {"value": 3.9e-14, "with_the_methods'_highest_and_lowest_ionisation_energies": [3.8e-14, 4.2e-14]}}, "on_G₀W₀'s_levels": {"G₀W₀_levels_[binding_eV,kinetic_eV,electrons,make-up]": [[12.4, 31.9, 4, "53% H 1s, 25% F 2p"], [14.3, 63.8, 6, "74% F 2p"], [18.0, 20.1, 2, "46% Sn 5s, 34% H 1s"], [34.9, 104.5, 2, "91% F 2s"], [672.1, 1012.9, 2, "100% F 1s", "DFT's"]], "BEB_cross_section_Å²": {"15 eV": 0.503, "20 eV": 1.85, "30 eV": 3.82, "50 eV": 5.41, "70 eV": 5.8, "100 eV": 5.72, "200 eV": 4.64, "500 eV": 2.77, "1000 eV": 1.69}, "its_peak": {"eV": 78, "Å²": 5.83}, "BEB_rate_coefficient_for_Maxwellian_electrons_m³_per_s": {"kT = 2 eV": 6.6e-17, "kT = 3 eV": 7.5e-16, "kT = 5 eV": 6.2e-15, "kT = 10 eV": 3.7e-14}, "agreement": "Its first level, at 12.37 eV, is 3% above ωB97M-V's vertical ionisation energy without its spin–orbit shift. Its peak is 2% above that on Hartree–Fock's levels, and its rate at kT = 3 eV is 18% below theirs."}, "in_ωB97M-V": {"dipole_moment_D": 2.79, "mean_polarisability_Å³": 5.88}, "atoms_in_ωB97X-D3(BJ)_Å": "Sn 0.000 0.000 0.000; H 1.678 0.219 -0.083; H -0.674 -0.634 -1.419; H -0.833 1.344 0.609; F -0.253 -1.378 1.325", "run_times": ["ωB97X-D3(BJ) relaxations of a neutral species, with its vibrations, and its single points in four functionals and with spin–orbit coupling, and its ions at that structure, its Hartree–Fock orbitals and its dipole in small fields, in PySCF (5 atoms): 90 s on 4 vCPUs (AMD EPYC).", "ωB97X-D3(BJ) single points of a neutral and its cation, with the neutral's Hartree–Fock orbitals and G0W0 levels, in PySCF (5 atoms): 21 s on 4 vCPUs (Intel Xeon)."]}